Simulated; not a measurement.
{"series": "Wet etching by NH₂OH, by its O, with 3 further water molecules: SiF₃ bound to SiH₃ through a bridge", "what_changes": "the bridge", "about": "These values are gathered from the members' own records, and the series may have further members that aren't given here. A pair of members is compared in the methods that have both. The methods disagree on it if two put it in opposite orders, each by more than any stated margin, and it's otherwise too close to tell if one is within that margin. Signs are counted likewise. A percentage is null where the mean size is within the margin. Agreement between methods doesn't show that they're right.", "quantities": [{"quantity": "the free-energy barrier at 25 °C, in kJ/mol, as the largest rise from the separate reactants, their complex or an intermediate", "methods_and_checks": ["Each cluster is a free molecule, whose name gives the bond that breaks after a dash, or as atoms 1 and 2 of its SMILES, and one step's rate isn't a film's etch rate. The functionals' values are def2-TZVPD single points by PySCF 2.15.1, in SMD water unless another continuum is named, on B3LYP-D4's structures, which a learned potential proposed, and with B3LYP-D4's vibrations. Any CCSD(T) is Psi4 1.11's DLPNO, with MP2's correction to the basis limit and ωB97M-V's solvation. The separate reactants are the cluster alone, and the etchant with its waters, each at 1 mol/L but for water, which is pure. Every method's barrier is along the path whose top is the lowest found by ωB97M-V, though it may start from a minimum beside that path, and every method's highest free energy is on that same path, which needn't be the lowest by the other methods. These calculations missed their check against measurements. ωB97M-V's barriers are 13 kJ/mol (17%) off on average for molecules in water, and order 49 of 53 clearly different pairs rightly, but its differences are about as far off as the measured ones are large. Against films' etch rates it's 27 kJ/mol (30%) off for Si, Ge and their compounds, and 44 (54%) too low for metals' oxides. It orders only 24 of 35 clear pairs of films rightly, and wrongly makes nitride faster than silica in dilute HF, and Ge slower than Si in H₂O₂."], "members": [{"member": "SiF₃–OSiH₃", "note": "Associative.", "ωB97M-V": 37.0, "PBE0-D3(BJ)": 38.1, "r²SCAN-D4": 35.8, "LC-ωPBE-D3(BJ)": 38.5, "CCSD(T)": 50.4, "ωB97M-V in C-PCM": 42.0}, {"member": "SiF₃–NHSiH₃", "note": "Associative. Its record lists a doubt.", "ωB97M-V": 34.3, "PBE0-D3(BJ)": 42.2, "r²SCAN-D4": 38.8, "LC-ωPBE-D3(BJ)": 39.5, "CCSD(T)": 39.2, "ωB97M-V in C-PCM": 38.7}, {"member": "SiF₃–N(SiH₃)₂", "note": "Associative.", "ωB97M-V": 58.3, "PBE0-D3(BJ)": 62.0, "LC-ωPBE-D3(BJ)": 65.5, "ωB97M-V in C-PCM": 57.8}]}, {"quantity": "the path's highest free energy above the separate reactants at 25 °C, in kJ/mol", "methods_and_checks": ["Each cluster is a free molecule, whose name gives the bond that breaks after a dash, or as atoms 1 and 2 of its SMILES, and one step's rate isn't a film's etch rate. The functionals' values are def2-TZVPD single points by PySCF 2.15.1, in SMD water unless another continuum is named, on B3LYP-D4's structures, which a learned potential proposed, and with B3LYP-D4's vibrations. Any CCSD(T) is Psi4 1.11's DLPNO, with MP2's correction to the basis limit and ωB97M-V's solvation. The separate reactants are the cluster alone, and the etchant with its waters, each at 1 mol/L but for water, which is pure. Every method's barrier is along the path whose top is the lowest found by ωB97M-V, though it may start from a minimum beside that path, and every method's highest free energy is on that same path, which needn't be the lowest by the other methods. These calculations missed their check against measurements. ωB97M-V's barriers are 13 kJ/mol (17%) off on average for molecules in water, and order 49 of 53 clearly different pairs rightly, but its differences are about as far off as the measured ones are large. Against films' etch rates it's 27 kJ/mol (30%) off for Si, Ge and their compounds, and 44 (54%) too low for metals' oxides. It orders only 24 of 35 clear pairs of films rightly, and wrongly makes nitride faster than silica in dilute HF, and Ge slower than Si in H₂O₂."], "members": [{"member": "SiF₃–OSiH₃", "ωB97M-V": 26.7, "PBE0-D3(BJ)": 29.4, "r²SCAN-D4": 23.5, "LC-ωPBE-D3(BJ)": 29.2, "CCSD(T)": 38.6, "ωB97M-V in C-PCM": 37.2}, {"member": "SiF₃–NHSiH₃", "ωB97M-V": 26.8, "PBE0-D3(BJ)": 26.3, "r²SCAN-D4": 23.2, "LC-ωPBE-D3(BJ)": 27.0, "CCSD(T)": 39.2, "ωB97M-V in C-PCM": 38.7}, {"member": "SiF₃–N(SiH₃)₂", "ωB97M-V": 37.8, "PBE0-D3(BJ)": 44.1, "r²SCAN-D4": 37.8, "LC-ωPBE-D3(BJ)": 42.3, "ωB97M-V in C-PCM": 42.0}], "agreement": {"margin": 4.0, "all methods": {"on_each_member's_sign": {"agree": 3, "disagree": 0}, "on_each_pair's_order": {"agree": 1, "disagree": 0, "too_close_to_tell": 2}}, "PBE0-D3(BJ) against ωB97M-V": {"on_each_member's_sign": {"agree": 3, "disagree": 0}, "on_each_pair's_order": {"agree": 2, "disagree": 0, "too_close_to_tell": 1}, "mean_difference": 2.83, "mean_absolute_difference_as_percent_of_the_mean_size": 10.4, "mean_absolute_difference_in_changes_between_members_as_percent_of_their_mean_size": 61.3}, "r²SCAN-D4 against ωB97M-V": {"on_each_member's_sign": {"agree": 3, "disagree": 0}, "on_each_pair's_order": {"agree": 2, "disagree": 0, "too_close_to_tell": 1}, "mean_difference": -2.27, "mean_absolute_difference_as_percent_of_the_mean_size": 7.4, "mean_absolute_difference_in_changes_between_members_as_percent_of_their_mean_size": 32.4}, "LC-ωPBE-D3(BJ) against ωB97M-V": {"on_each_member's_sign": {"agree": 3, "disagree": 0}, "on_each_pair's_order": {"agree": 2, "disagree": 0, "too_close_to_tell": 1}, "mean_difference": 2.4, "mean_absolute_difference_as_percent_of_the_mean_size": 7.9, "mean_absolute_difference_in_changes_between_members_as_percent_of_their_mean_size": 38.7}, "ωB97M-V in C-PCM against ωB97M-V": {"on_each_member's_sign": {"agree": 3, "disagree": 0}, "on_each_pair's_order": {"agree": 1, "disagree": 0, "too_close_to_tell": 2}, "mean_difference": 8.87, "mean_absolute_difference_as_percent_of_the_mean_size": 29.1, "mean_absolute_difference_in_changes_between_members_as_percent_of_their_mean_size": 69.4}, "CCSD(T) against ωB97M-V": {"on_each_member's_sign": {"agree": 2, "disagree": 0}, "on_each_pair's_order": {"agree": 0, "disagree": 0, "too_close_to_tell": 1}, "mean_difference": 12.2, "mean_absolute_difference_as_percent_of_the_mean_size": 45.4, "mean_absolute_difference_in_changes_between_members_as_percent_of_their_mean_size": null}}}, {"quantity": "the free energy of the whole reaction with the neutral reagent, between separate molecules with no explicit water at 25 °C, in kJ/mol", "methods_and_checks": ["Each cluster is a free molecule, whose name gives the bond that breaks after a dash, or as atoms 1 and 2 of its SMILES, and one step's rate isn't a film's etch rate. The functionals' values are def2-TZVPD single points by PySCF 2.15.1, in SMD water unless another continuum is named, on B3LYP-D4's structures, which a learned potential proposed, and with B3LYP-D4's vibrations. Any CCSD(T) is Psi4 1.11's DLPNO, with MP2's correction to the basis limit and ωB97M-V's solvation. The separate reactants are the cluster alone, and the etchant with its waters, each at 1 mol/L but for water, which is pure.", "Against eight measured equilibria, ωB97M-V's net reactions are 28 kJ/mol (109%) too favourable for the four in which HF replaces a borate's OH, and 6 (47%) off on average for the rest."], "members": [{"member": "SiF₃–OSiH₃", "ωB97M-V": 19.6, "PBE0-D3(BJ)": 21.8, "r²SCAN-D4": 17.4, "LC-ωPBE-D3(BJ)": 24.5, "CCSD(T)": 20.9, "ωB97M-V in C-PCM": 22.7}, {"member": "SiF₃–NHSiH₃", "ωB97M-V": -12.3, "PBE0-D3(BJ)": -8.4, "r²SCAN-D4": -16.9, "LC-ωPBE-D3(BJ)": -5.6, "CCSD(T)": -13.8, "ωB97M-V in C-PCM": -15.4}, {"member": "SiF₃–N(SiH₃)₂", "ωB97M-V": -20.2, "PBE0-D3(BJ)": -16.4, "r²SCAN-D4": -24.9, "LC-ωPBE-D3(BJ)": -12.8, "CCSD(T)": -22.2, "ωB97M-V in C-PCM": -21.6}], "agreement": {"margin": 4.0, "all methods": {"on_each_member's_sign": {"agree": 3, "disagree": 0}, "on_each_pair's_order": {"agree": 3, "disagree": 0}}, "PBE0-D3(BJ) against ωB97M-V": {"on_each_member's_sign": {"agree": 3, "disagree": 0}, "on_each_pair's_order": {"agree": 3, "disagree": 0}, "mean_difference": 3.3, "mean_absolute_difference_as_percent_of_the_mean_size": 19.0, "mean_absolute_difference_in_changes_between_members_as_percent_of_their_mean_size": 4.3}, "r²SCAN-D4 against ωB97M-V": {"on_each_member's_sign": {"agree": 3, "disagree": 0}, "on_each_pair's_order": {"agree": 3, "disagree": 0}, "mean_difference": -3.83, "mean_absolute_difference_as_percent_of_the_mean_size": 22.1, "mean_absolute_difference_in_changes_between_members_as_percent_of_their_mean_size": 6.3}, "LC-ωPBE-D3(BJ) against ωB97M-V": {"on_each_member's_sign": {"agree": 3, "disagree": 0}, "on_each_pair's_order": {"agree": 3, "disagree": 0}, "mean_difference": 6.33, "mean_absolute_difference_as_percent_of_the_mean_size": 36.5, "mean_absolute_difference_in_changes_between_members_as_percent_of_their_mean_size": 6.3}, "CCSD(T) against ωB97M-V": {"on_each_member's_sign": {"agree": 3, "disagree": 0}, "on_each_pair's_order": {"agree": 3, "disagree": 0}, "mean_difference": -0.733, "mean_absolute_difference_as_percent_of_the_mean_size": 9.2, "mean_absolute_difference_in_changes_between_members_as_percent_of_their_mean_size": 8.3}, "ωB97M-V in C-PCM against ωB97M-V": {"on_each_member's_sign": {"agree": 3, "disagree": 0}, "on_each_pair's_order": {"agree": 3, "disagree": 0}, "mean_difference": -0.467, "mean_absolute_difference_as_percent_of_the_mean_size": 14.6, "mean_absolute_difference_in_changes_between_members_as_percent_of_their_mean_size": 15.6}}}]}